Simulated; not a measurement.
{"series": "Ti(CH3CH(CH2)CH3)Br3* → TiBr3* + CH3CH(CH2)CH3* (CH3CH(CH2)CH3 is isobutyl, C4H9), on the clean faces of conductors", "what_changes": "the face", "about": "These values are gathered from the members' own records, and the series may have further members that aren't given here. A pair of members is compared in the methods that have both. The methods disagree on it if two put it in opposite orders, each by more than any stated margin, and it's otherwise too close to tell if one is within that margin. Signs are counted likewise. A percentage is null where the mean size is within the margin. Agreement between methods doesn't show that they're right.", "quantities": [{"quantity": "the reaction's energy, in eV", "methods_and_checks": ["Plane-wave PAW DFT. rev-vdW-DF2 made the structures and vibrations, from starts that learned potentials proposed, and r²SCAN+rVV10, optB88-vdW and RPBE are single points on those structures. optB88-vdW is close kin to rev-vdW-DF2, so their agreement shows little, and RPBE has no dispersion, so it binds large fragments too weakly. A star marks what is adsorbed. Each fragment is alone in its cell on a clean face, where a film that grows is crowded and rough. Energies are electronic, with no zero-point energy unless they say so. Against 9 binding energies of H, O and small molecules on Ru, Rh and Ir, derived from measurements, the mean absolute error was 0.33 eV (29% of the mean size) in rev-vdW-DF2, 0.49 (43%) in r²SCAN+rVV10, 0.33 (29%) in optB88-vdW and 0.29 (25%) in RPBE. In rev-vdW-DF2, all of them were too strong. RPBE's error is mostly that of NH₃ and two alkanes, which it binds too weakly or not at all. In rev-vdW-DF2, 7 differences between them of over 0.2 eV (0.61 on average) were 25% off, and 100% had the right sign. So rev-vdW-DF2 missed our pass mark (0.2 eV and 25%, with differences under 50% off and 85% right in sign). Trends between faces are barely tested. No measured case had a halogen, a precursor or a large ligand, or was on Mo or a compound. In all 26 whole reactions that were checked against tabulated enthalpies (of metal halides, carbonyls and RuO₄), all four methods put the way from the gaseous precursor to the film too far uphill, by a mean 1.6 to 1.9 eV a molecule (47% to 57% of the mean size). Their spread doesn't show this error, and how it's shared among the steps is unknown."], "members": [{"member": "Al₃Ti(110)", "note": "TiBr3* has a moment in r²SCAN+rVV10 that differs from rev-vdW-DF2's by over 2 μB, so that energy may include the slab's own magnetism. TiBr3* had the program's warning on its electronic state: unconfirmed state.", "rev-vdW-DF2": 0.15, "r²SCAN+rVV10": 0.08, "optB88-vdW": 0.12, "RPBE": -0.23}, {"member": "γ-TiAl(110)", "note": "TiBr3* has a moment, but r²SCAN+rVV10 would make the whole slab a magnet. So that method ran without spin, and its energy includes rev-vdW-DF2's change with spin, of -0.00 eV. TiBr3* has a moment in RPBE that differs from rev-vdW-DF2's by over 2 μB, so that energy may include the slab's own magnetism.", "rev-vdW-DF2": 0.22, "r²SCAN+rVV10": 0.31, "optB88-vdW": 0.2, "RPBE": -0.19}], "agreement": {"margin": 0.05, "all methods but RPBE": {"on_each_member's_sign": {"agree": 2, "disagree": 0}, "on_each_pair's_order": {"agree": 1, "disagree": 0}}, "all methods": {"on_each_member's_sign": {"agree": 0, "disagree": 2}, "on_each_pair's_order": {"agree": 0, "disagree": 0, "too_close_to_tell": 1}}, "r²SCAN+rVV10 against rev-vdW-DF2": {"on_each_member's_sign": {"agree": 2, "disagree": 0}, "on_each_pair's_order": {"agree": 1, "disagree": 0}, "mean_difference": 0.01, "mean_absolute_difference_as_percent_of_the_mean_size": 43.2, "mean_absolute_difference_in_changes_between_members_as_percent_of_their_mean_size": 228.6}, "optB88-vdW against rev-vdW-DF2": {"on_each_member's_sign": {"agree": 2, "disagree": 0}, "on_each_pair's_order": {"agree": 1, "disagree": 0}, "mean_difference": -0.025, "mean_absolute_difference_as_percent_of_the_mean_size": 13.5, "mean_absolute_difference_in_changes_between_members_as_percent_of_their_mean_size": 14.3}, "RPBE against rev-vdW-DF2": {"on_each_member's_sign": {"agree": 0, "disagree": 2}, "on_each_pair's_order": {"agree": 0, "disagree": 0, "too_close_to_tell": 1}, "mean_difference": -0.395, "mean_absolute_difference_as_percent_of_the_mean_size": 213.5, "mean_absolute_difference_in_changes_between_members_as_percent_of_their_mean_size": 42.9}}}, {"quantity": "the barrier, as the rise from the reactants to the highest of them, the top and the products, in eV", "methods_and_checks": ["Plane-wave PAW DFT. rev-vdW-DF2 made the structures and vibrations, from starts that learned potentials proposed, and r²SCAN+rVV10, optB88-vdW and RPBE are single points on those structures. optB88-vdW is close kin to rev-vdW-DF2, so their agreement shows little, and RPBE has no dispersion, so it binds large fragments too weakly. A star marks what is adsorbed. Each fragment is alone in its cell on a clean face, where a film that grows is crowded and rough. Energies are electronic, with no zero-point energy unless they say so. Against 15 barriers of small molecules on Ru, Rh, Ir and NiAl, derived from measurements (three are those of functionals that match molecular beams, one of them RPBE), the mean absolute error was 0.41 eV (46% of the mean size) in rev-vdW-DF2, 0.50 (55%) in r²SCAN+rVV10, 0.35 (39%) in optB88-vdW and 0.16 (18%) in RPBE. On average rev-vdW-DF2 put the 7 from the gas 0.56 eV (77%) too low, the 5 splittings on the surface 0.29 eV (31%) too low and the 3 recombinations 0.28 eV (22%) too high. In rev-vdW-DF2, 29 differences between them of over 0.2 eV (0.87 on average) were 58% off, and 86% had the right sign. So rev-vdW-DF2 missed our pass mark (0.2 eV and 25%, with differences under 50% off and 85% right in sign). RPBE met it. Trends between faces are barely tested. No measured case had a halogen, a precursor or a large ligand, or was on Mo or a silicide. In all 26 whole reactions that were checked against tabulated enthalpies (of metal halides, carbonyls and RuO₄), all four methods put the way from the gaseous precursor to the film too far uphill, by a mean 1.6 to 1.9 eV a molecule (47% to 57% of the mean size). Their spread doesn't show this error, and how it's shared among the steps is unknown."], "members": [{"member": "Al₃Ti(110)", "note": "TiBr3* has a moment in r²SCAN+rVV10 that differs from rev-vdW-DF2's by over 2 μB, so that energy may include the slab's own magnetism. TiBr3* had the program's warning on its electronic state: unconfirmed state.", "rev-vdW-DF2": 0.41, "r²SCAN+rVV10": 0.45, "optB88-vdW": 0.39, "RPBE": 0.31}, {"member": "γ-TiAl(110)", "note": "TiBr3* has a moment, but r²SCAN+rVV10 would make the whole slab a magnet. So that method ran without spin, and its energy includes rev-vdW-DF2's change with spin, of -0.00 eV. TiBr3* has a moment in RPBE that differs from rev-vdW-DF2's by over 2 μB, so that energy may include the slab's own magnetism.", "rev-vdW-DF2": 0.39, "r²SCAN+rVV10": 0.44, "optB88-vdW": 0.37, "RPBE": 0.3}], "agreement": {"margin": 0.05, "all methods but RPBE": {"on_each_member's_sign": {"agree": 2, "disagree": 0}, "on_each_pair's_order": {"agree": 0, "disagree": 0, "too_close_to_tell": 1}}, "all methods": {"on_each_member's_sign": {"agree": 2, "disagree": 0}, "on_each_pair's_order": {"agree": 0, "disagree": 0, "too_close_to_tell": 1}}, "r²SCAN+rVV10 against rev-vdW-DF2": {"on_each_member's_sign": {"agree": 2, "disagree": 0}, "on_each_pair's_order": {"agree": 0, "disagree": 0, "too_close_to_tell": 1}, "mean_difference": 0.045, "mean_absolute_difference_as_percent_of_the_mean_size": 11.3, "mean_absolute_difference_in_changes_between_members_as_percent_of_their_mean_size": null}, "optB88-vdW against rev-vdW-DF2": {"on_each_member's_sign": {"agree": 2, "disagree": 0}, "on_each_pair's_order": {"agree": 0, "disagree": 0, "too_close_to_tell": 1}, "mean_difference": -0.02, "mean_absolute_difference_as_percent_of_the_mean_size": 5.0, "mean_absolute_difference_in_changes_between_members_as_percent_of_their_mean_size": null}, "RPBE against rev-vdW-DF2": {"on_each_member's_sign": {"agree": 2, "disagree": 0}, "on_each_pair's_order": {"agree": 0, "disagree": 0, "too_close_to_tell": 1}, "mean_difference": -0.095, "mean_absolute_difference_as_percent_of_the_mean_size": 23.8, "mean_absolute_difference_in_changes_between_members_as_percent_of_their_mean_size": null}}}]}